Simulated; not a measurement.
{"formula": "Ca2Pd3AuSi4", "space_group": "P-4m2", "property": "electric field gradients and quadrupole couplings", "method": {"name": "r²SCAN", "program": "our DFT code", "known_error": "These runs use's own PAW data, which differ from the ground state's."}, "notes": ["The gradients are for atoms at rest. Vzz is the tensor's principal value of largest size. A coupling is the size of eQVzz/h, for the isotope's tabulated quadrupole moment Q (Stone, IAEA, INDC(NDS)-0833, 2021). A site's number counts its element's sites in the structure's order.", "Spin–orbit coupling is left out, which can move the gradients at and beside Au. In our tests it moved some heavy elements' by next to nothing, and Bi's in Bi₂Se₃ by over half."], "caution": "Some of these results are doubtful; see the notes after them.", "values": {"sites": {"Ca": {"Vzz_1e21_V_per_m2": -0.25, "asymmetry": 0.85, "isotope": "43Ca", "quadrupole_coupling_size_MHz": 0.243, "highest_NQR_line_MHz": 0.048}, "Pd1": {"Vzz_1e21_V_per_m2": 1.68, "asymmetry": 0.0, "isotope": "105Pd", "quadrupole_coupling_size_MHz": 26.8, "highest_NQR_line_MHz": 8.05}, "Pd2": {"Vzz_1e21_V_per_m2": 2.33, "asymmetry": 0.0, "isotope": "105Pd", "quadrupole_coupling_size_MHz": 37.1, "highest_NQR_line_MHz": 11.1}, "Pd3": {"Vzz_1e21_V_per_m2": 1.23, "asymmetry": 0.0, "isotope": "105Pd", "quadrupole_coupling_size_MHz": 19.6, "highest_NQR_line_MHz": 5.89}, "Au": {"Vzz_1e21_V_per_m2": 0.53, "asymmetry": 0.0, "Vzz_axis": "along c", "isotope": "197Au", "quadrupole_coupling_size_MHz": 6.96, "highest_NQR_line_MHz": 3.48}, "Si1": {"Vzz_1e21_V_per_m2": -0.59, "asymmetry": 0.69}, "Si2": {"Vzz_1e21_V_per_m2": 0.53, "asymmetry": 0.43}}}, "structure": {"cell": {"a": 4.238, "c": 9.869}, "sites": [["Ca", "2g", 0, 0.5, 0.2484], ["Pd", "1a", 0, 0, 0], ["Pd", "1b", 0.5, 0.5, 0], ["Pd", "1c", 0.5, 0.5, 0.5], ["Au", "1d", 0, 0, 0.5], ["Si", "2g", 0, 0.5, 0.6349], ["Si", "2g", 0, 0.5, 0.8745]], "relaxed_in": "r²SCAN", "starting_structure": "a calculated one, made by putting other elements into a structure from the Materials Project or the Crystallography Open Database and relaxing it with the learned potential PET-OMat"}, "ground_state": {"method": "r²SCAN", "program": "our DFT code", "energy_above_hull_meV_per_atom": 1, "magnetic_order": "none"}, "notes_on_the_results": {"notes": ["At Au, a coarser mesh of k-points changes the gradient by 17%.", "By Löwdin's projections in our DFT code, Au's d orbitals hold 9.55 electrons, and dxy + dx²−y² − (dxz + dyz)/2 − dz² is 0.00, with z along the axis of Vzz. These counts move charge from anions to cations, so they compare only between sites with like neighbours, and to about 0.03 electron. A positive imbalance makes Vzz more positive, but uneven p orbitals, which aren't counted, often outweigh it.", "The gradient at Pd1, Pd2 and Pd3 is what is left of large parts that cancel. In our repeats of gradients over 0.3 × 10²¹ V/m² that passed our other checks, our DFT code's and VASP's sizes differed by over a quarter at 3 of 36 sites of Pd.", "The gradient at Au is less sure than the known error says. Those of linear gold(I) were 11 to 38% too small, and those of square-planar gold(III) up to 1.9 mm/s off, most of all where the measured one is near zero.", "At Ca, Pd1, Pd2, Pd3, Si1 and Si2, a coarser mesh of k-points may change the gradient by up to a quarter, or by 0.04 × 10²¹ V/m² where it is small.", "Where the asymmetry is near 1, Vzz's sign and axis say little."]}, "run_times": {"this_property": ["Our DFT code, r²SCAN single point with electric field gradients (10 atoms, 2,250 k-points): 2.7 min on 4 vCPUs (Intel Xeon).", "Our DFT code, r²SCAN single point with electric field gradients on a coarser k-mesh as a check (10 atoms, 1,024 k-points): 85 s on 4 vCPUs (Intel Xeon).", "Our DFT code, r²SCAN single point (10 atoms, 486 k-points): 30 s on 4 vCPUs (AMD EPYC).", "Together these used 19 vCPU-minutes."]}}